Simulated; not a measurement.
{"subject": "a clean grain boundary", "material": "Ta (bcc)", "boundary": "Σ11 (113)[1-10] symmetric tilt boundary", "method": "Plane-wave PAW DFT in our DFT code, at 0 K, without vibrations or spin–orbit coupling. The cell is a periodic bicrystal of 52 atoms, with two equivalent boundaries about 13 Å apart. r²SCAN relaxed its atoms (to 0.01 eV/Å, from a shaken start in place of the program's test for saddles) and its third vector, with the other two held at r²SCAN's bulk lattice. The boundary's energy is the bicrystal's excess over the perfect crystal, on the same k-points in the plane. The work of separation is the energy to part one boundary into two faces in the same repeat, so it has no plastic work and no larger reconstruction. The faces are as the cut leaves them, and may keep part of the boundary. r²SCAN relaxed the faces on a coarser mesh, and their energy is on the bicrystal's. The values in PBEsol and RPBE are single points on r²SCAN's structures, scaled evenly to each method's own bulk volume. The bicrystal's mesh has 90 k-points, a Gaussian smearing of 0.15 eV is extrapolated to none, and the smooth cutoff's middle is 450 eV in r²SCAN, 450 eV in PBEsol and 450 eV in RPBE. The search for lower electronic states was on for these energies.", "search": "Potentials only proposed the structures. 1,039 trials, many with annealing, varied the grains' slide and the boundary's number of atoms, in repeats of up to 2 coincidence cells. Most ran on the learned potential NEP89, and the learned potential PET-MAD ranked the best. The first two searches, which were independent, ended on the same energy. r²SCAN relaxed 5 candidates, and this is the lowest that ended soundly, or the simplest within 0.003 J/m² plus 0.7% of it. The cut is the weakest that the potential found among 29 flat and wavy ones.", "lab_check": "This sort missed its lab check, of clean boundaries in metals. The median of three of our higher-energy boundaries stood for a polycrystal. The energies were measured hot, and ours are at 0 K. Works of separation are unchecked.", "our_tests": "These are of samples from all our crystals. Of 62 boundaries searched again, about three times as long and from other seeds, 4 fell by 3 to 5% in energy and no other by over 1%. In 30, grains 1.7 times as thick changed the energy by 1.3% on average (at most 6.5%), and the excess volume by 0.03 Å (10% of its mean). Relaxing 13 again, with no symmetry and the program's own tolerances and test for saddles, left 12 within 0.5%, while one grain of the other transformed. On six, VASP's r²SCAN was within 3% of our DFT code's in the work of separation, and in the energy within 4%, or 0.003 J/m² for a twin of 0.02.", "geometry": {"relation": "The upper grain is the lower one turned by 180° about the boundary's normal.", "disorientation_deg": 50.5, "lower_grain's_directions": {"x": "[1-10]", "y": "[33-2]"}, "r²SCAN_lattice_constants_A": [3.305, 3.305, 3.305], "in_series": ["symmetric tilt about [1-10], at 50.5° (the tilt angle, which is 0° on (001))", "symmetric tilt about [11-2], at 63.0° (the tilt angle, which is 0° on (1-10))", "the misorientation of the (113) twin, on other planes through [1-10], at 0.0° (the plane's inclination to (113))"]}, "boundary_energy_J_m2": {"r²SCAN": 1.361, "PBEsol": 1.394, "RPBE": 1.264}, "work_of_separation_J_m2": {"r²SCAN": 4.5, "PBEsol": 4.61, "RPBE": 3.84}, "agreement": "The methods agree on the sign of the boundary's energy, and span 10% of r²SCAN's value. The methods agree on the sign of the work of separation, and span 17% of r²SCAN's value.", "r²SCAN_plain_faces": {"about": "r²SCAN relaxed the perfect crystal's slab, 14 Å thick or more and in its smallest repeat, at the flat cut on this plane that the potential found weakest. Where the grains' planes differ, it's the mean of their two slabs. The work to those faces is the work of that cleaving less the boundary's energy.", "work_of_cleaving_the_perfect_crystal_J_m2": 5.83, "work_of_separation_to_those_faces_J_m2": 4.47}, "r²SCAN_form": {"about": "A bond joins atoms within 3.99 Å. An atom is disturbed if its nearest shells, of twelve or more atoms, lie, as a root mean square, over a tenth of the shortest bond from their places in either grain. A hole's radius is the distance from its middle to the nearest nucleus. Counts are for one boundary.", "excess_volume_A3_per_A2": 0.24, "repeat_in_coincidence_cells": 1, "repeat's_area_A2": 36.2, "the_boundary's_plane_is": "no mirror or glide plane", "disturbed_atoms_per_nm2": 27.6, "net_bonds_missing_per_nm2": 8.3, "bonds_cut_in_separation_per_nm2": 52.5, "shortest_distances_A": {"bicrystal": {"Ta–Ta": 2.55}, "bulk": {"Ta–Ta": 2.86}}, "roomiest_hole's_radius_A": {"bicrystal": 2.19, "bulk": 1.85}}, "r²SCAN_sites": {"about": "The 12 most disturbed of the boundary's unlike sites, and then the bulk's.", "columns": ["element", "height_over_the_boundary_A", "in_each_repeat", "bonds", "shortest_bond_A", "mean_bond_A", "voronoi_volume_A3", "bader_charge_e"], "rows": [["Ta", 0.13, 1, 12, 2.55, 2.99, 17.4, -0.41], ["Ta", 0.11, 1, 15, 2.88, 3.24, 22.2, 0.4], ["Ta", 0.19, 1, 14, 2.83, 3.09, 18.7, 0.05], ["Ta", 1.53, 1, 13, 2.67, 3.0, 17.4, -0.09], ["Ta", -2.2, 1, 13, 2.55, 3.05, 18.2, -0.17], ["Ta", -1.24, 1, 14, 2.83, 3.14, 19.3, -0.03], ["Ta", -1.1, 1, 14, 2.67, 3.08, 18.3, 0.05], ["Ta", 1.63, 1, 14, 2.83, 3.12, 18.8, -0.08], ["Ta", 2.36, 1, 13, 2.64, 3.05, 18.9, -0.03], ["Ta", -2.76, 1, 14, 2.87, 3.1, 19.0, 0.05], ["Ta", 3.04, 1, 14, 2.84, 3.1, 19.1, 0.08], ["Ta", -3.58, 1, 13, 2.8, 3.01, 17.9, -0.09], ["Ta", "bulk", null, 14, 2.86, 3.05, 18.0, 0.0]]}, "r²SCAN_other_forms": [{"repeat_in_coincidence_cells": 2, "boundary_energy_J_m2": 1.412, "excess_volume_A3_per_A2": 0.22}, {"repeat_in_coincidence_cells": 1, "boundary_energy_J_m2": 1.518, "excess_volume_A3_per_A2": 0.11}], "r²SCAN_structure": {"about": "The relaxed bicrystal, in Cartesian Å. One boundary lies at z = 13.19, and the other at about 0.", "cell": [[4.674, 0.0, 0.0], [-2.337, 7.75, 0.0], [0.0, 0.0, 26.385]], "atoms": ["Ta 1.17 6.86 0.11", "Ta -1.17 4.90 0.13", "Ta 3.51 1.99 0.19", "Ta 1.17 4.17 1.53", "Ta 1.17 1.31 1.63", "Ta -1.17 6.32 2.36", "Ta 3.51 3.39 2.81", "Ta 3.51 0.53 3.04", "Ta 1.17 5.50 3.88", "Ta 1.17 2.65 4.22", "Ta -1.17 7.61 4.74", "Ta -1.17 4.79 5.32", "Ta 3.51 1.93 5.68", "Ta 1.17 6.89 6.29", "Ta 1.17 4.06 6.77", "Ta 1.17 1.22 7.19", "Ta -1.17 6.18 7.82", "Ta 3.51 3.33 8.21", "Ta 3.51 0.47 8.74", "Ta 1.17 5.45 9.32", "Ta 1.17 2.63 9.61", "Ta -1.17 7.59 10.43", "Ta -1.17 4.74 10.73", "Ta 3.51 1.81 10.99", "Ta 1.17 6.90 11.95", "Ta 1.17 4.02 12.09", "Ta 1.17 0.89 13.30", "Ta 3.51 2.85 13.32", "Ta -1.17 5.76 13.38", "Ta 1.17 3.58 14.72", "Ta 1.17 6.44 14.82", "Ta 3.51 1.43 15.55", "Ta -1.17 4.36 16.01", "Ta -1.17 7.22 16.23", "Ta 1.17 2.25 17.07", "Ta 1.17 5.10 17.41", "Ta 3.51 0.14 17.93", "Ta 3.51 2.96 18.51", "Ta -1.17 5.82 18.88", "Ta 1.17 0.86 19.48", "Ta 1.17 3.69 19.96", "Ta 1.17 6.53 20.39", "Ta 3.51 1.57 21.01", "Ta -1.17 4.42 21.41", "Ta -1.17 7.28 21.93", "Ta 1.17 2.30 22.51", "Ta 1.17 5.12 22.81", "Ta 3.51 0.16 23.63", "Ta 3.51 3.01 23.92", "Ta -1.17 5.94 24.19", "Ta 1.17 0.85 25.14", "Ta 1.17 3.73 25.28"]}, "notes_on_the_results": {"doubts": ["In r²SCAN the cleaved cell is spin-polarised."]}, "run_times": ["search for the boundary's low forms, on the learned potential NEP89 (in LAMMPS) and the learned potential PET-MAD, 2 runs: 293 to 339 s each on 16 vCPUs (AMD EPYC, Intel Xeon).", "r²SCAN relaxation of the bulk, in our DFT code (1 atoms): 16 s on 16 vCPUs (AMD EPYC).", "r²SCAN relaxation of one form of the boundary, with single points of it and of the perfect crystal, in our DFT code, 5 runs (50 to 106 atoms): 491 to 1,850 s each on 16 vCPUs (AMD EPYC, AMD EPYC 9755, Intel Xeon 6975P-C, Intel Xeon Platinum 8488C).", "r²SCAN single points of the bicrystal and the perfect crystal, in our DFT code, 2 runs (52 atoms): 1,240 to 2,360 s each on 16 vCPUs (Intel Xeon).", "search for the weakest cut, on the learned potential PET-MAD (52 atoms): 57 s on 16 vCPUs (AMD EPYC).", "r²SCAN relaxation and single point of the cleaved cell, in our DFT code, 2 runs (29 to 52 atoms): 2,279 to 3,359 s each on 16 vCPUs (AMD EPYC).", "PBEsol relaxation of the bulk, in our DFT code (1 atoms): 15 s on 16 vCPUs (AMD EPYC).", "PBEsol single points of the bicrystal and the perfect crystal, in our DFT code (52 atoms): 1,411 s on 16 vCPUs (Intel Xeon).", "PBEsol single point of the cleaved cell, in our DFT code (52 atoms): 773 s on 16 vCPUs (Intel Xeon).", "RPBE relaxation of the bulk, in our DFT code (1 atoms): 19 s on 16 vCPUs (AMD EPYC).", "RPBE single points of the bicrystal and the perfect crystal, in our DFT code (52 atoms): 711 s on 16 vCPUs (Intel Xeon).", "RPBE single point of the cleaved cell, in our DFT code (52 atoms): 637 s on 16 vCPUs (Intel Xeon).", "r²SCAN single points of the bicrystal and the perfect crystal, in our DFT code (106 atoms): 108 s on one H100.", "search for the perfect crystal's weakest flat cut, on the learned potential PET-MAD (29 atoms): 22 s on 8 vCPUs (Intel Xeon)."]}